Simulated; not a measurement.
{"formula": "V2O5", "space_group": "Pmmn", "property": "surface energy and band edges", "of": {"face": "(0 0 1)", "termination": "O, with V at 1.58 Å beneath it as cut"}, "method": {"name": "r²SCAN+rVV10 on a slab, with HSE06 for the band edges that are marked so", "program": "dft", "known_error": "In our tests on ten faces, ionisation energies were on average 0.4 eV off in HSE06 and 0.8 in r²SCAN, and up to 1.1 and 1.7 too low (MgO), and seven faces' affinities 0.3 and 0.4 eV off on average, and up to 0.9 and 1.2; the surface energy is untested."}, "notes": ["The cut breaks no bond between nearest neighbours.", "The slab is bare and stoichiometric. A learned potential (PET-OMat) chose its cut and starting positions, from which r²SCAN+rVV10 relaxed it, with its middle held. A reconstruction may have been missed.", "The remaining notes are on the crystal's structure and ground state.", "A real form can lie above another if it is made at high pressure or temperature. DFT can also misrank two forms, as r²SCAN puts rutile above anatase, and hcp Co above bcc.", "In our tests on thirteen oxides of pentavalent V, the gap in r²SCAN was from 13% narrower than the measured one to 30% wider, and more often wider."], "caution": "The crystal's structure or ground state is in some doubt; see the notes after the results.", "values": {"surface_energy_J_per_m2": 0.26, "ionisation_energy_eV": 8.91, "electron_affinity_eV": 6.86, "ionisation_energy_hse06_eV": 9.64, "electron_affinity_hse06_eV": 6.38, "gap_at_face_eV": 2.05, "tensile_surface_stress_averaged_over_directions_N_per_m": 0.9, "outer_atoms_move_out_from_slab_middle_A": {"O": 0.04}}, "measured": ["Measured on V2O5 (Pmmn): electron affinity 6.46 eV."], "structure": {"origin_choice": 2, "cell": {"a": 3.535, "b": 11.564, "c": 4.222}, "sites": [["V", "4e", 0.25, 0.1018, 0.1118], ["O", "2a", 0.25, 0.25, 1.0064], ["O", "4e", 0.25, 0.1032, 0.4852], ["O", "4e", 0.25, 0.5687, 0.9962]], "relaxed_in": "r²SCAN+rVV10", "starting_structure": "a calculated one from the Materials Project", "slab": {"atoms": 70, "thickness_A": 21.1, "surface_cell": {"a": 3.54, "b": 11.56, "gamma": 90.0}}}, "ground_state": {"method": "r²SCAN+rVV10", "program": "dft", "energy_above_hull_meV_per_atom": 13, "magnetic_order": "none"}, "notes_on_the_results": {"notes": ["The remaining notes are on the crystal's structure and ground state.", "The crystal's relaxation moved far from the starting structure.", "The crystal lies 13 meV per atom above another structure of this formula, one from our own calculations in space group P4/n."]}, "run_times": {"this_property": ["The learned potential PET-OMat, first guess at the structure, which DFT may not use (14 atoms): 12 s on 4 vCPUs (AMD EPYC).", "The learned potential PET-OMat, screening and relaxations of candidate slabs (at most 128 atoms, 12 faces): 6.5 min on 16 vCPUs (AMD EPYC).", "r²SCAN+rVV10 relaxation in a fixed cell, 2 runs (10 k-points, cell with vacuum): 18 s (42 atoms, 5 steps) and 30 s (70 atoms, 6 steps) on 16 vCPUs (AMD EPYC).", "r²SCAN+rVV10 single point, 2 runs (12 k-points, cell with vacuum): 11 s (42 atoms) and 28 s (70 atoms) on 16 vCPUs (AMD EPYC).", "r²SCAN+rVV10 single point, 2 runs: 10 s (14 atoms, 72 k-points) and 36 s (42 atoms, 8 k-points, cell with vacuum) on 4 vCPUs (AMD EPYC).", "r²SCAN+rVV10 single point with band energies (70 atoms, 12 k-points, bands at 23 k-points, cell with vacuum): 41 s on 16 vCPUs (AMD EPYC).", "r²SCAN+rVV10 single point with band energies, 2 runs (14 atoms, bands at 1 k-point): 10 s (36 k-points) and 11 s (64 k-points) on 4 vCPUs (AMD EPYC).", "HSE06 single point with band energies (14 atoms, 64 k-points, bands at 3 k-points): 23 s on 16 vCPUs (AMD EPYC).", "HSE06 single point (42 atoms, 8 k-points, cell with vacuum): 6.7 min on 16 vCPUs (AMD EPYC).", "Together these used 4.3 vCPU-hours."]}}